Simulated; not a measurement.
{"formula": "MnScInSe3", "space_group": "Cmcm", "property": "phonon spectrum", "method": {"name": "harmonic phonons by finite displacements in r²SCAN+rVV10", "program": "Our DFT code for the forces and phonopy 4.13 for the dynamical matrices, with our own scripts for the force constants, their interpolation and the sums", "known_error": "In our tests of r²SCAN, 11 of 136 crystals with a measured structure had an imaginary mode, and in 7 crystals whose lowest mode was at 20i to 73i cm⁻¹, VASP's lay within 9 cm⁻¹ of it. Those tests had phonopy's usual interpolation, and not this one, which hasn't been tested against measurement. It's least sure for the softest sound waves, which it can make too stiff or too soft, above all in layers, chains or molecules."}, "notes": ["The force constants are from frozen waves at 8 distinct wavevectors, on a superlattice that is at least 7 Å across.", "Its magnetic state has less symmetry than its space group, as has any distortion that comes with it, which can split modes, and where it makes two kinds of one named point, the softer is listed.", "The LO–TO splitting is from Born charges and ε∞ found by perturbation theory in our DFT code with PBEsol+U, on the crystal as relaxed in PBEsol+U, with a U of 3.9 eV on Mn, so the longitudinal modes and the highest frequency are less sure than the rest.", "The optical frequencies at Γ are without the shift of the longitudinal modes.", "The zone's boundary is listed only where a wave doubles the cell.", "A negative frequency is an imaginary one.", "Wavevectors q are in the reciprocal axes of the conventional cell. After ≡ comes the shortest equivalent one.", "The remaining notes are on the crystal's structure and ground state.", "Without a U, the gap in r²SCAN+rVV10 of a compound with moments on an open d shell can be several times too narrow.", "r²SCAN+rVV10 can choose the wrong magnetic order, or give one to a crystal that really has none."], "caution": "Some of these results are doubtful; see the notes after them.", "values": {"has_imaginary_modes": true, "most_imaginary_frequency_cm-1": -23, "most_imaginary_at": "q = (1/2, 1/2, 0)", "highest_frequency_cm-1": 290, "optical_frequencies_at_gamma_cm-1": [-21, 31, 32, 38, 39, 56, 60, 68, 73, 78, 86, 90, 95, 117, 118, 131, 137, 147, 161, 172, 174, 174, 180, 180, 192, 201, 204, 214, 217, 250, 256, 271, 286], "highest_longitudinal_frequency_at_gamma_cm-1": 288, "frequencies_at_zone_boundary_cm-1": {"q = (1/2, 1/2, 0)": [-23, -22, 46, 46, 52, 54, 63, 64, 78, 82, 92, 93, 95, 111, 112, 115, 116, 122, 128, 131, 153, 168, 172, 173, 181, 181, 182, 192, 197, 209, 210, 212, 240, 248, 265, 290], "q = (1/2, 1/2, 1/2)": [-22, -22, 46, 46, 57, 57, 59, 59, 83, 83, 86, 86, 105, 105, 116, 116, 125, 125, 129, 129, 151, 151, 176, 176, 180, 180, 184, 184, 208, 208, 226, 226, 229, 229, 281, 281], "q = (1, 0, 0) ≡ (0, 1, 0)": [-16, 18, 26, 33, 34, 40, 41, 41, 58, 69, 72, 74, 77, 85, 86, 93, 114, 114, 131, 134, 152, 166, 171, 174, 176, 180, 181, 192, 202, 204, 212, 218, 247, 268, 276, 290], "q = (1, 0, 1/2) ≡ (0, 1, 1/2)": [11, 11, 34, 34, 36, 36, 54, 54, 60, 60, 68, 68, 83, 83, 89, 89, 114, 114, 128, 128, 151, 151, 171, 171, 181, 181, 195, 195, 203, 203, 233, 233, 242, 242, 287, 287], "q = (0, 0, 1/2)": [18, 18, 28, 28, 35, 35, 47, 47, 58, 58, 75, 75, 80, 80, 89, 89, 118, 118, 126, 126, 154, 154, 168, 168, 180, 180, 195, 195, 202, 202, 238, 238, 253, 253, 281, 281]}, "dispersion_cm-1": {"(ζ, 0, 0)": {"ζ = 0": [-21, 0, 0, 0, 31, 32, 39, 49, 56, 60, 68, 73, 78, 86, 90, 96, 117, 118, 131, 137, 147, 161, 172, 174, 174, 180, 192, 201, 201, 214, 217, 246, 250, 256, 271, 286], "ζ = 1/2*": [-23, -22, 46, 47, 52, 55, 58, 68, 78, 82, 92, 93, 94, 111, 112, 115, 116, 122, 127, 131, 153, 169, 172, 173, 180, 181, 183, 192, 197, 209, 210, 212, 243, 245, 265, 290], "ζ = 7/12*": [-25, -19, 45, 46, 49, 53, 59, 73, 77, 82, 86, 90, 95, 110, 114, 116, 124, 126, 126, 130, 149, 169, 171, 172, 179, 184, 186, 193, 198, 208, 210, 213, 242, 243, 266, 288], "ζ = 1": [-16, 18, 26, 33, 34, 40, 41, 41, 58, 69, 72, 74, 77, 85, 86, 93, 114, 114, 131, 134, 152, 166, 171, 174, 176, 180, 181, 192, 202, 204, 212, 218, 247, 268, 276, 290]}, "(0, ζ, 0)": {"ζ = 0": [-21, 0, 0, 0, 31, 32, 38, 39, 56, 68, 73, 78, 82, 90, 90, 95, 117, 118, 131, 137, 147, 163, 172, 174, 174, 180, 180, 192, 201, 204, 214, 217, 252, 271, 276, 286], "ζ = 1/2*": [-18, 15, 24, 28, 32, 33, 38, 39, 64, 66, 71, 74, 78, 88, 89, 94, 115, 116, 131, 135, 150, 165, 172, 173, 175, 180, 181, 192, 201, 204, 213, 217, 250, 270, 276, 288], "ζ = 1": [-16, 18, 26, 33, 34, 40, 41, 41, 58, 69, 72, 74, 77, 85, 86, 93, 114, 114, 131, 134, 152, 166, 171, 174, 176, 180, 181, 192, 202, 204, 212, 218, 247, 268, 276, 290]}, "(0, 0, ζ)": {"ζ = 0": [0, 0, 0, 31, 32, 32, 38, 39, 59, 60, 68, 73, 78, 86, 90, 95, 117, 118, 131, 137, 147, 161, 172, 174, 174, 180, 180, 201, 204, 212, 214, 247, 250, 256, 271, 288], "ζ = 1/4*": [10, 18, 24, 28, 31, 38, 39, 46, 59, 60, 60, 75, 83, 84, 88, 93, 117, 118, 128, 131, 149, 160, 164, 171, 180, 180, 186, 201, 203, 203, 225, 249, 250, 253, 275, 286], "ζ = 1/2": [18, 18, 28, 28, 35, 35, 47, 47, 58, 58, 75, 75, 80, 80, 89, 89, 118, 118, 126, 126, 154, 154, 168, 168, 180, 180, 195, 195, 202, 202, 238, 238, 253, 253, 281, 281]}}, "density_of_states": {"bin_width_cm-1": 20, "percent_of_modes": [1, 5, 11, 10, 10, 7, 10, 4, 8, 8, 9, 5, 3, 3, 2], "percent_imaginary": 3.7}, "mean_frequency_cm-1": null, "zero_point_energy_meV_per_atom": null, "vibrational_entropy_J_per_K_mol_atoms": null, "isochoric_heat_capacity_J_per_K_mol_atoms": null}, "structure": {"cell": {"a": 3.919, "b": 13.971, "c": 10.567}, "sites": [["Mn", "4c", 0, 0.4426, 0.25], ["Sc", "4a", 0, 0, 0], ["In", "4c", 0, 0.738, 0.25], ["Se", "4c", 0, 0.057, 0.25], ["Se", "8f", 0, 0.3678, 0.0399]], "relaxed_in": "r²SCAN+rVV10", "starting_structure": "a calculated one from the Alexandria database"}, "ground_state": {"method": "r²SCAN+rVV10", "program": "our DFT code", "energy_above_hull_meV_per_atom": 64, "magnetic_order": "antiferromagnetic"}, "notes_on_the_results": {"notes": ["For the interpolation, each force constant, apart from the dipoles' part, which is summed by Ewald's method, is shared among its pair's periodic images, with weights that fall as the seventh power of their distance, and the shares are then adjusted to meet Born and Huang's conditions of rotational invariance and zero stress. That leaves the modes at the superlattice's own wavevectors as they were calculated.", "There are imaginary modes at 6 of the 8 wavevectors that were calculated. The lowest calculated mode is 23i cm⁻¹ at q = (1/2, 1/2, 0). It has 100% of its kinetic energy on In, and moves the atoms mostly along c. In moves furthest. So the crystal would probably distort at 0 K, unless zero-point motion prevents it. Heat can make such a structure stable, which harmonic phonons can't show.", "The sums over the modes don't count as values, since they need every mode to be real. With every imaginary mode, which is 3.7% of all, taken as a real one of the same size, the sums over the zone give a mean frequency of 134 cm⁻¹, a zero-point energy of 24.9 meV per atom, and at 298 K an entropy of 41.8 and a heat capacity of 23.9 J/(K·mol of atoms).", "The forces are those of its calculated antiferromagnetic order at 0 K.", "The dispersion's lines are in the reciprocal axes of the conventional cell, and run from Γ up to the wave that doubles the primitive cell. A point with * is interpolated, which is least sure for the lowest branches, and can make a real mode imaginary, or an imaginary one real. At ζ = 0 the longitudinal modes have their shift for that direction. On a superlattice under 10 Å across, a low mode with * can be off by half or more, as one was in our test of HfVGe. A mode with * that lies below the lowest calculated one may be the interpolation's own error. The moments make some equivalent directions unlike. Each line is only one of those, and its indices don't say which."]}, "run_times": {"this_property": ["Our DFT code, r²SCAN+rVV10 single point, 97 runs (spin-polarised): from 39 s (24 atoms, 48 k-points) to 2.9 min (48 atoms, 24 k-points) on 16 vCPUs (AMD EPYC), summing to 3.0 h.", "Our DFT code, PBEsol+U single point (24 atoms, 20 k-points, spin-polarised): 34 s on 4 vCPUs (AMD EPYC).", "Our DFT code, PBEsol+U relaxation, 2 runs (24 atoms, spin-polarised): 35 s (72 k-points, 2 steps) and 36 s (20 k-points, 8 steps) on 16 vCPUs (AMD EPYC).", "Our DFT code, PBEsol+U single point with band energies, 4 runs (24 atoms, 72 k-points, spin-polarised): from 47 s (bands at 41 k-points) to 75 s (bands at 67 k-points) on 16 vCPUs (AMD EPYC), summing to 4.0 min.", "Our DFT code, PBEsol+U DFPT permittivity and Born charges with their ground state (24 atoms, 40 k-points, further k-points of its own for the field's response, spin-polarised): 8.3 min on 16 vCPUs (AMD EPYC).", "phonopy, phonon spectrum and thermal properties from given force constants (12 atoms): 3 s on 4 vCPUs (AMD EPYC).", "phonopy, phonon spectrum and thermal properties from given force constants (12 atoms): 13 s on 1 vCPU (Intel Xeon).", "phonopy, phonon density of states from given force constants (12 atoms): 3 s on 1 vCPU (Intel Xeon).", "phonopy, phonon dispersion from given force constants (12 atoms): 1 s on 1 vCPU (Intel Xeon).", "Together these used 51 vCPU-hours."]}}